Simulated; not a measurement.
{"formula": "HfPtAl", "space_group": "P-62m", "property": "surface energy and work function", "of": {"face": "(1 1 -2 1)", "terminations": ["2 Pt, with 2 Hf at 0.22 Å beneath it as cut", "PtAl, with Hf at 0.44 Å beneath it as cut"]}, "method": {"name": "r²SCAN on a slab", "program": "dft", "known_error": "In our r²SCAN tests, work functions were 0.2 eV too low on average and up to 0.7 (37 faces of 16 crystals), and five elements' mean surface energies within 21% of measurement; compounds' are untested."}, "notes": ["The surface stress is rough: in our test on one face of a metal, it went from 0.8 to 1.9 N/m with the mesh and the thickness.", "The cut breaks 14.8 Hf–Al (3.02 to 3.15 Å), 11.5 Hf–Pt (2.80 to 2.84 Å), 8.2 Pt–Al (2.58 to 2.60 Å), 6.6 Hf–Hf (3.50 Å) and 3.3 Al–Al (2.89 Å) bonds per nm², for the two new faces together.", "The slab's two sides differ, so its energy and stress are their means, and any pair of numbers is in the order of the terminations.", "The slab is bare and stoichiometric. A learned potential (PET-OMat) chose its cut and starting positions, from which r²SCAN relaxed it, with its middle held. A reconstruction may have been missed, and no other thickness was tried.", "The values leave out spin–orbit coupling."], "values": {"mean_surface_energy_J_per_m2": 1.84, "work_function_eV": [4.25, 4.41], "mean_tensile_surface_stress_averaged_over_directions_N_per_m": 1.8, "outer_atoms_move_out_from_slab_middle_A": [{"Pt": -0.2}, {"Al": -0.06, "Pt": -0.21}]}, "structure": {"cell": {"a": 6.726, "c": 3.996}, "sites": [["Hf", "3f", 0.416, 0, 0], ["Pt", "1a", 0, 0, 0], ["Pt", "2d", "1/3", "2/3", 0.5], ["Al", "3g", 0.7523, 0, 0.5]], "relaxed_in": "r²SCAN", "starting_structure": "a calculated one from the Materials Project", "slab": {"atoms": 45, "thickness_A": 12.9, "surface_cell": {"a": 7.82, "b": 7.82, "gamma": 96.2}}}, "ground_state": {"method": "r²SCAN", "program": "dft", "energy_above_hull_meV_per_atom": 9, "magnetic_order": "none"}, "notes_on_the_results": {"notes": ["The remaining notes are on the crystal's structure and ground state.", "The crystal lies 9 meV per atom above another structure of this formula, one from the Materials Project in space group P-62c."]}, "run_times": {"this_property": ["The learned potential PET-OMat, first guess at the structure, which DFT may not use (9 atoms): 10 s on 4 vCPUs (AMD EPYC).", "The learned potential PET-OMat, screening and relaxations of candidate slabs, 3 runs (at most 112 atoms): from 30 s (1 face) to 4.4 min (11 faces) on 16 vCPUs (AMD EPYC), summing to 6.1 min.", "r²SCAN relaxation in a fixed cell (45 atoms, 25 k-points, cell with vacuum, 6 steps): 7 s on one H100 GPU.", "r²SCAN relaxation in a fixed cell (27 atoms, 60 k-points, cell with vacuum, 5 steps): 55 s on 16 vCPUs (AMD EPYC).", "r²SCAN single point, 3 runs: from 2.8 min (9 atoms, 1,512 k-points) to 5.5 min (9 atoms, 1,274 k-points) on 4 vCPUs, summing to 13 min.", "r²SCAN single point (27 atoms, 126 k-points, cell with vacuum): 83 s on 16 vCPUs (Intel Xeon 6975P-C).", "r²SCAN relaxation in a fixed cell (27 atoms, 36 k-points, cell with vacuum, 6 steps): 29 s on 16 vCPUs (AMD EPYC).", "r²SCAN single point (27 atoms, 81 k-points, cell with vacuum): 25 s on 16 vCPUs (AMD EPYC).", "r²SCAN single point (9 atoms, 1,377 k-points): 33 s on 4 vCPUs (AMD EPYC).", "Together these used 3.4 vCPU-hours and 7 s of an H100.", "These runs were for 3 cuts of its faces together."]}}